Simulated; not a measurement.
{"formula": "Y4TiCo5", "space_group": "P4/mmm", "property": "optical response and colour of a metal", "method": {"name": "r²SCAN", "program": "dft", "known_error": "In our tests on 21 metals, its reflectance near 633 nm missed the measured one by 4 percentage points in the median, but by 19 to 28 in copper, TiN and AuAl₂, and in an earlier test by 38 in VN."}, "notes": ["The spectrum is that of independent particles, without local fields or spin–orbit coupling. The free electrons' damping isn't calculated, but taken as 0.1 eV. The transitions between bands are smeared by 0.1 eV, and their lifetimes, which would smooth peaks and dips, are left out.", "A reflectance is a flat surface's at normal incidence, and the colour is that of its mirror reflection in daylight. They and ε are means over polarisations. The film is free-standing and has that mean ε, and the sunlight is AM1.5G. The sphere is far smaller than the wavelength, and a value for a range is a mean over photon energy.", "These are the figures of the magnetic order that is given, and can change much with that order. The plasma energy and colour can be far off if the moments are false.", "The lowest plasmon is taken as the first energy at which ε₁ rises through zero with an ε₂ under 2, or under 5 if that zero is sharp. The strongest peak of energy loss can lie far higher. Over 8 eV ε₁ often grazes zero, so the plasmon can be many eV wide, and another zero could have counted. Its energy hasn't been tested against measurement.", "The remaining notes are on the crystal's structure and ground state.", "r²SCAN puts the magnetic metals Cr, Fe and Co too low in energy beside many of their compounds, so one that has been made can seem unstable, most of all where that element is among its competing phases.", "r²SCAN can give a metal moments that are too large, or that the real one lacks, and can choose the wrong order."], "structure": {"cell": {"a": 3.29, "c": 16.686}, "sites": [["Y", "2g", 0, 0, 0.1919], ["Y", "2g", 0, 0, 0.3971], ["Ti", "1a", 0, 0, 0], ["Co", "1d", 0.5, 0.5, 0.5], ["Co", "2h", 0.5, 0.5, 0.0798], ["Co", "2h", 0.5, 0.5, 0.2931]], "relaxed_in": "r²SCAN", "starting_structure": "a guess, made by putting other elements into a known structure and scaling its cell"}, "values": {"unscreened_plasma_energy_of_free_electrons_eV": 4.13, "least_unscreened_plasma_energy_over_polarisations_eV": 3.43, "polarisation_of_plasmon_and_onset": "across c", "lowest_plasmon_eV": 13.01, "interband_onset_eV": null, "reflectance_percent": {"450 nm": 50, "550 nm": 50, "633 nm": 51, "650 nm": 50}, "permittivity_at_633_nm": {"ε1": 7.1, "ε2": 21}, "interband_ε2": {"0.5 eV": 25, "0.75 eV": 11, "1 eV": 10, "1.25 eV": 14, "1.5 eV": 16, "2 eV": 21, "3 eV": 15, "5 eV": 7.9}, "colour_CIELAB": {"L*": 76, "a*": 0, "b*": 0, "C*": 0}, "sunlight_absorbed_by_an_opaque_piece_percent": 49, "daylight_through_a_10_nm_film_percent": 22, "width_of_hyperbolic_range_eV": 0.0, "absorption_of_a_small_sphere_in_water_um2_per_um3": {"400 to 700 nm": 13, "700 to 1350 nm": 6.5}, "mean_interband_ε2_from_800_to_2500_nm": 13}, "ground_state": {"method": "r²SCAN", "program": "dft", "energy_above_hull_meV_per_atom": 71, "magnetic_order": "ferrimagnetic"}, "notes_on_the_results": {"notes": ["The free electrons' plasma energy is 4.13 eV (4.4 across c and 3.4 along c). The plasmon is given for light polarised across c, where the crystal conducts best. That polarisation's ε₁ first rises through zero at 0.96 eV, but with an ε₂ of 13 that is too damped to count as a plasmon. The lowest zero that is sharp, or has little loss, is the plasmon at 13.01 eV.", "Up to 8 eV, the mean ε₂ of the transitions between bands has a local peak of 21 at 2.0 eV. For light polarised across c, the ε₂ of the transitions between bands is already over 1 at 0.3 eV, the lowest energy that is looked at, so no onset is given. A clear window, in which it stays under 1 just above the plasmon, is looked for only where the plasmon lies under 5 eV.", "Between 0.5 and 5 eV, a small sphere of it in water absorbs with its most prominent peak at 0.98 eV, where its cross-section for each volume is 8.7 μm² per μm³ and ε is −4.2 + 9.3i for the polarisation that absorbs most. By 5 eV that cross-section has risen further, to 64. The sphere's plasmon needs ε₁ near −3.5 and a small ε₂.", "From 2.64 eV to 2.93 eV, ε₁ is negative for one polarisation and positive for another, and that is the widest of several such stretches. But to count as hyperbolic it has to be larger in size than ε₂ in both, and no such range is 0.05 eV wide. Within that stretch it comes nearest at 2.80 eV, where ε is −0.52 + 16i across c and 3.0 + 17i along c."]}, "run_times": {"this_property": ["r²SCAN single point with independent-particle optics (10 atoms, 484 k-points, 242-point k-mesh for the optics, 180 bands, k·p interpolation between the k-points, spin-polarised): 6.2 min on 4 vCPUs (AMD EPYC)."]}}